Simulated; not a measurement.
{"formula": "AlTe", "space_group": "R3m", "property": "infrared spectrum", "method": {"name": "r²SCAN+rVV10, from the harmonic vibrations at Γ and the Born charges, with the response to a field in r²SCAN", "program": "dft", "known_error": "In our tests of r²SCAN on 200 measured infrared and Raman lines of 41 crystals, half of the frequencies were within 1.6% and nine in ten within 7%, soft ones worst, but no intensity was compared with a measurement."}, "notes": ["By symmetry, the optical modes are 3A1 + 3E, seen in both Raman and infrared spectra.", "Only a few kinds of bond are examined in naming a mode's motion, so it may also stretch others.", "The lines are at their harmonic, transverse frequencies. Stability away from Γ wasn't calculated. Intensities are areas, averaged over directions and for a mole of the formula as it's written. A relative one has the largest as 100. Brackets give the direction of the field that is absorbed. Only the main shares of the kinetic energy are given.", "The values leave out spin–orbit coupling.", "The remaining notes are on the crystal's structure and ground state.", "Without spin–orbit coupling, a narrow gap in r²SCAN+rVV10 of a compound of Sb, Te, Hg or Tl can be too wide as well as too narrow."], "structure": {"cell": {"a": 4.082, "c": 26.024}, "sites": [["Al", "3a", 0, 0, 0], ["Al", "3a", 0, 0, 0.0985], ["Te", "3a", 0, 0, 0.2847], ["Te", "3a", 0, 0, 0.4805]], "relaxed_in": "r²SCAN+rVV10", "starting_structure": "a calculated one from the Alexandria database"}, "values": {"infrared_active_lines": 6, "strongest_line_cm-1": 261, "its_intensity_km_per_mol": 329, "total_intensity_km_per_mol": 368, "highest_polar_longitudinal_frequency_cm-1": 438, "lines": [{"frequency_cm-1": 51, "symmetry": "E (⊥ c)", "relative_intensity": 0, "raman_active": true, "kinetic_energy": "Te 85%"}, {"frequency_cm-1": 101, "symmetry": "A1 (∥ c)", "relative_intensity": 0, "raman_active": true, "kinetic_energy": "Te 97%"}, {"frequency_cm-1": 261, "symmetry": "E (⊥ c)", "relative_intensity": 100, "raman_active": true, "kinetic_energy": "Al 83%, Te 17%", "motion": "stretches Al–Te"}, {"frequency_cm-1": 263, "symmetry": "E (⊥ c)", "relative_intensity": 3, "raman_active": true, "kinetic_energy": "Al 85%, Te 15%", "motion": "stretches Al–Te"}, {"frequency_cm-1": 278, "symmetry": "A1 (∥ c)", "relative_intensity": 9, "raman_active": true, "kinetic_energy": "Al 83%, Te 17%"}, {"frequency_cm-1": 438, "symmetry": "A1 (∥ c)", "relative_intensity": 0, "raman_active": true, "kinetic_energy": "Al 97%"}]}, "ground_state": {"method": "r²SCAN+rVV10", "program": "dft", "energy_above_hull_meV_per_atom": 2, "magnetic_order": "none"}, "notes_on_the_results": {"notes": ["The Born charges, as means over directions and each element's atoms, are 1.58 for Al and −1.58 for Te. A line's dipole needn't follow from the mean Born charges, since their principal values run from 0.79 to 1.98 for Al and from −1.98 to −0.79 for Te."]}, "run_times": {"this_property": ["r²SCAN+rVV10 finite-difference Γ-point phonons with their ground state (4 atoms, 121 k-points): 18 s on 16 vCPUs (Intel Xeon).", "r²SCAN DFPT permittivity and Born charges with their ground state (4 atoms, 121 k-points, 512-point k-mesh for the density and further k-points of its own for the field's response): 50 s on 4 vCPUs (Intel Xeon).", "Together these used 8.1 vCPU-minutes."]}}